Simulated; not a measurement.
{"formula": "Ho2Nb3Ge4", "space_group": "Pnma", "property": "electric field gradients and quadrupole couplings", "method": {"name": "r²SCAN", "program": "our DFT code", "known_error": "In our tests on 74 crystals, 83 quadrupole couplings of various elements lay typically 10% from the measured ones, and within 25% four times in five, though small ones can be far off."}, "notes": ["The gradients are for atoms at rest. Vzz is the tensor's principal value of largest size. A coupling is the size of eQVzz/h, for the isotope's tabulated quadrupole moment Q (Stone, IAEA, INDC(NDS)-0833, 2021). A site's number counts its element's sites in the structure's order.", "In our tests on five metals of lanthanides with 4f in the core, each relaxed in both codes, our DFT code's and VASP's gradients at atoms other than the lanthanide and Pt differed by up to a quarter, and small ones and their asymmetries by more.", "Any hyperfine field from the 4f moments of Ho is left out.", "The remaining notes are on the crystal's structure and ground state.", "Ho is calculated as trivalent, with its 4f electrons held in the core, so their moment and levels are left out. Its PAW file is pslibrary's, regenerated with an added f projector that was set by agreement with VASP."], "caution": "Some of these results are doubtful; see the notes after them.", "structure": {"cell": {"a": 6.967, "b": 13.495, "c": 7.151}, "sites": [["Ho", "8d", 0.0032, 0.0955, 0.1746], ["Nb", "4c", 0.1652, 0.25, 0.5129], ["Nb", "8d", 0.1589, 0.6268, 0.3278], ["Ge", "4c", 0.041, 0.25, 0.8799], ["Ge", "4c", 0.3052, 0.25, 0.1372], ["Ge", "8d", 0.1751, 0.0412, 0.5383]], "relaxed_in": "r²SCAN", "starting_structure": "a calculated one from the Materials Project"}, "values": {"sites": {"Ho": {"Vzz_1e21_V_per_m2": null}, "Nb1": {"Vzz_1e21_V_per_m2": -2.65, "asymmetry": 0.66, "Vzz_axis": "at 12° to its shortest bond (to Ge)", "isotope": "93Nb", "quadrupole_coupling_size_MHz": 20.5, "highest_NQR_line_MHz": 3.3}, "Nb2": {"Vzz_1e21_V_per_m2": 4.1, "asymmetry": 0.67, "Vzz_axis": "at 49° to its shortest bond (to Ge)", "isotope": "93Nb", "quadrupole_coupling_size_MHz": 31.7, "highest_NQR_line_MHz": 5.09}, "Ge1": {"Vzz_1e21_V_per_m2": 6.75, "asymmetry": 0.1, "isotope": "73Ge", "quadrupole_coupling_size_MHz": 32.0, "highest_NQR_line_MHz": 5.32}, "Ge2": {"Vzz_1e21_V_per_m2": 10.2, "asymmetry": 0.2, "isotope": "73Ge", "quadrupole_coupling_size_MHz": 48.2, "highest_NQR_line_MHz": 8.01}, "Ge3": {"Vzz_1e21_V_per_m2": 7.76, "asymmetry": 0.79, "isotope": "73Ge", "quadrupole_coupling_size_MHz": 36.8, "highest_NQR_line_MHz": 5.81}}}, "ground_state": {"method": "r²SCAN", "program": "our DFT code", "energy_above_hull_meV_per_atom": 0, "magnetic_order_without_4f_moments": "none"}, "notes_on_the_results": {"notes": ["In 10²¹ V/m², Vzz comes out as −4.59 (asymmetry 0.36) at Ho. That isn't given as a value, since the 4f electrons are frozen as a round shell, which leaves out their own gradient.", "By Löwdin's projections, Nb1's d orbitals hold 4.35 electrons, and dxy + dx²−y² − (dxz + dyz)/2 − dz² is −0.03, with z along the axis of Vzz; Nb2's d orbitals hold 4.36 electrons, and dxy + dx²−y² − (dxz + dyz)/2 − dz² is +0.04, with z along the axis of Vzz. These counts move charge from anions to cations, so they compare only between sites with like neighbours, and to about 0.03 electron. A positive imbalance makes Vzz more positive, but uneven p orbitals, which aren't counted, often outweigh it.", "At Ge1, Ge2 and Ge3, a coarser mesh of k-points may change the gradient by up to a quarter, or by 0.04 × 10²¹ V/m² where it is small."]}, "run_times": {"this_property": ["Our DFT code, r²SCAN single point with electric field gradients, 2 runs (36 atoms): 54 s (72 k-points) and 78 s (180 k-points) on 16 vCPUs (Intel Xeon).", "Our DFT code, r²SCAN single point (36 atoms, 144 k-points): 2.0 min on 16 vCPUs (Intel Xeon).", "Together these used 67 vCPU-minutes."]}}